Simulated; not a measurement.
{"formula": "Co2B", "space_group": "I4/mcm", "property": "dilute substitutional solute", "of": {"solute": "V", "on_the_site_of": "Co"}, "method": {"name": "r²SCAN supercell, relaxed in a fixed cell and corrected for its strain", "program": "dft", "known_error": "In pure non-magnetic metals, plain r²SCAN missed 22 measured heats of solution by 0.13 eV on average and up to 0.5, 32 changes of volume by 0.6 Å³ and up to 3.8, with transition metals' the worst, and 18 bindings with a vacancy by 0.07 eV and up to 0.2, and all three heats at saturation were 0.3 to 0.7 eV too high; no compound was checked; no magnet was checked in this functional."}, "notes": ["Those differ slightly, which adds to the error of any difference between the runs, and can by itself fail a check.", "One atom of V took the place of one of Co in a ferromagnetic supercell of 96 atoms that repeats every 9.8 Å, and the atoms were relaxed in the fixed cell.", "No site between the atoms was calculated. Each relaxation kept its starting symmetry, so a lower form with less would have been missed. Zero-point motion and the entropy of vibrations are left out.", "The remaining notes are on the crystal's structure and ground state.", "r²SCAN puts the magnetic metals Cr, Fe and Co too low in energy beside many of their compounds, so one that has been made can seem unstable, most of all where that element is among its competing phases.", "r²SCAN can give a metal moments that are too large, or that the real one lacks, and can choose the wrong order."], "structure": {"cell": {"a": 4.92, "c": 4.26}, "sites": [["Co", "8h", 0.1689, 0.6689, 0], ["B", "4a", 0, 0, 0.25]], "relaxed_in": "r²SCAN", "starting_structure": "a measured one from the Crystallography Open Database"}, "values": {"replaces": "Co", "heat_of_solution_from_its_element_eV": -0.44, "chemical_potential_of_the_replaced_atom_for_that_heat_from_its_element_eV": 0.0, "heat_of_solution_at_saturation_eV": 0.86, "change_of_volume_Å3_per_solute_atom": 2.3, "solute_moment_μB": 0.3}, "ground_state": {"method": "r²SCAN", "program": "dft", "energy_above_hull_meV_per_atom": 9, "magnetic_order": "ferromagnetic"}, "notes_on_the_results": {"notes": ["Its heat of solution on Co is −0.44 eV, counted from bcc V (space group Im-3m), so dissolving it gives off heat. That is for the growth of the host that favours the solute most, with a chemical potential, counted from the element at 0 K, of 0.00 eV for Co, in equilibrium with solid CoB from the Materials Project. At saturation the heat on Co is 0.86 eV, with chemical potentials, counted from the elements at 0 K, of −1.30 eV for V and 0.00 eV for Co, in equilibrium with elemental Co and solid VCo₂B₄ from Alexandria. The higher that is, the less dissolves there. The other elements' sites weren't calculated, and may be cheaper.", "Relaxing moves the nearest atoms: 4 B by 0.09 Å outwards on average; 3 Co by under 0.01 Å on average. By the cell's stress and the host's bulk modulus, each atom of V would swell the crystal by 2.3 Å³, or 27% of a mean atom's volume. The V has a moment of 0.34 μB, along the host's. It changes the crystal's net moment by −2.34 μB."]}, "run_times": {"this_property": ["Choice of a supercell: 2 s on 16 vCPUs (Intel Xeon).", "r²SCAN single point, 4 runs (spin-polarised): from 36 s (6 atoms, 3,200 k-points) to 1.9 min (96 atoms, 16 k-points) on 16 vCPUs, summing to 4.2 min.", "r²SCAN single point (96 atoms, 200 k-points, spin-polarised): 8.2 min on 32 vCPUs (AMD EPYC).", "r²SCAN relaxation in a fixed cell, 2 runs (96 atoms, 16 k-points, spin-polarised): 2.2 min (4 steps) and 2.6 min (5 steps) on 16 vCPUs (AMD EPYC).", "r²SCAN single point (96 atoms, 16 k-points, spin-polarised): 7.6 min on 16 vCPUs (AMD EPYC).", "Together these used 8.8 vCPU-hours.", "Its runs, timed or not, include those on the perfect crystal, but not any shared ones behind its elements' energies and its competing phases."]}}